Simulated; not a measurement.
{"formula": "Sc2Mg3", "space_group": "P4/mmm", "property": "relaxed structure and formation energy", "method": {"name": "r²SCAN", "program": "dft", "known_error": "On alloys and other crystals with few anions or none in our tests, it missed measured formation enthalpies by 0.05 eV per atom and volumes by 1.5% on average. Its competing phases and elements may have used any of our builds. Put on one zero, their energies agreed within 0.13 meV per atom in nine of ten, but about one magnetic run in fifty ended in another state."}, "notes": ["A learned potential took the relaxation's first steps, and DFT finished it. No distortion of lower symmetry was looked for, except any that an order of spins or orbitals brings, so the crystal may be unstable against one.", "The hull is built from a list of measured and predicted phases of these elements, in the same method. Most of those were relaxed by a learned potential and then loosely by DFT, which in a few left the potential's cell as it was.", "In our tests the cohesive energies of 22 transition metals missed by 0.4 eV per atom on average, and a compound carries its elements' errors in proportion.", "The states at the Fermi level are averaged over about 0.1 eV.", "A label such as Sc1 counts that element's sites, in the structure's order.", "The formation energy is relative to hcp Sc (ferromagnetic in r²SCAN, unlike the real metal; the moments lower that metal by about 40 meV per Sc atom) and hcp Mg.", "Our list of phases has no other structure of this formula, so none was compared."], "caution": "Some of these results are doubtful; see the notes after them.", "values": {"formation_energy_eV_per_atom": -0.036, "energy_above_hull_meV_per_atom": 1, "cohesive_energy_eV_per_atom": 2.67, "band_gap_eV": 0.0, "states_at_fermi_level_per_eV_per_atom": 0.63, "unenhanced_sommerfeld_coefficient_mJ_per_K2_per_mol_of_atoms": 1.48, "density_g_per_cm3": 2.34, "volume_Å3_per_atom": 23.11, "magnetic_order": "antiferromagnetic", "kind_of_order_is_decided_in_this_method": true, "net_moment_μB_per_formula_unit": 0.0, "dimensions_of_bonding": 3, "is_polar": false, "nearest_neighbours_Å": {"Mg–Mg": 3.09, "Sc–Mg": 3.09}, "neighbours": {"Sc1": "8 Mg (4 at 3.09 and 4 at 3.15 Å) and 5 Sc (4 at 3.56 and 1 at 3.57 Å)", "Sc2": "8 Mg (4 at 3.09 and 4 at 3.12 Å) and 6 Sc (4 at 3.56, 1 at 3.57 and 1 at 3.67 Å)", "Mg1": "12 Mg (8 at 3.09 and 4 at 3.56 Å)", "Mg2": "8 Sc at 3.12 Å and 6 Mg (4 at 3.56 and 2 at 3.62 Å)", "Mg3": "10 Mg (4 at 3.09 and 6 at 3.56 to 3.68 Å) and 4 Sc at 3.15 Å", "Mg4": "8 Sc at 3.09 Å and 6 Mg (4 at 3.56, 1 at 3.62 and 1 at 3.68 Å)"}, "lowest_mixture_of_other_formulas": [{"formula": "ScMg", "space_group": "Pm-3m", "share_of_atoms": 0.6, "formation_energy_eV_per_atom": -0.039, "structure_is_from": "the Materials Project"}, {"formula": "ScMg3", "space_group": "P6_3/mmc", "share_of_atoms": 0.4, "formation_energy_eV_per_atom": -0.033, "structure_is_from": "the Materials Project"}], "energy_above_that_mixture_meV_per_atom": 1}, "structure": {"cell": {"a": 3.564, "c": 18.193}, "sites": [["Sc", "2g", 0, 0, 0.2027], ["Sc", "2g", 0, 0, 0.3991], ["Mg", "1a", 0, 0, 0], ["Mg", "1d", 0.5, 0.5, 0.5], ["Mg", "2h", 0.5, 0.5, 0.0987], ["Mg", "2h", 0.5, 0.5, 0.3009]], "relaxed_in": "r²SCAN", "before_relaxation": {"source": "a guess, made by putting other elements into another crystal's structure, and relaxing or resizing it with learned potentials", "space_group": "P4/mmm", "cell": {"a": 3.579, "c": 18.113}, "sites": [["Sc", "2g", 0, 0, 0.2015], ["Sc", "2g", 0, 0, 0.3994], ["Mg", "1a", 0, 0, 0], ["Mg", "1d", 0.5, 0.5, 0.5], ["Mg", "2h", 0.5, 0.5, 0.0974], ["Mg", "2h", 0.5, 0.5, 0.3005]]}}, "notes_on_the_results": {"notes": ["The relaxed crystal is itself among the listed phases, one built by analogy with a form of YSc₄Mg₅.", "DFT often gives a metal weak moments that the real one lacks, so this one's may not be real."]}, "run_times": {"relaxation_and_ground_state": ["The learned potential PET-MAD, first guess at the structure, which DFT may not use (10 atoms): 13 s on 4 vCPUs (AMD EPYC).", "r²SCAN single point, 11 runs (10 atoms): from 7 s (144 k-points, light settings) to 41 s (144 k-points, spin-polarised, light settings) on 4 vCPUs (AMD EPYC), summing to 3.8 min.", "r²SCAN single point, 23 runs (spin-polarised): from 7 s (20 atoms, 81 k-points, light settings) to 22 s (20 atoms, 196 k-points) on 16 vCPUs (AMD EPYC), summing to 4.8 min.", "r²SCAN relaxation (10 atoms, 162 k-points, spin-polarised, 5 steps): 19 s on 16 vCPUs (AMD EPYC).", "r²SCAN single point with band energies (20 atoms, 196 k-points, bands at 90 k-points, spin-polarised): 32 s on 16 vCPUs (AMD EPYC).", "Together these used 1.8 vCPU-hours."]}}